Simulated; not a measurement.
{"formula": "K3(CO3)F", "space_group": "R-3c", "property": "lattice thermal conductivity", "of": {"temperature_K": 600}, "method": {"name": "the phonons' Boltzmann equation with three-phonon, four-phonon and isotope scattering, and wave-like tunnelling between branches, on forces from r²SCAN", "program": "The DFT code, phono3py 4.13 and FourPhonon 1.3, with our own scripts for the force constants", "known_error": "In our tests near 300 K, some in PBEsol, crystals that were too anharmonic for this method or had imaginary modes came out at 0.3 to 4 times the measured value."}, "notes": ["Wavevectors q are in the reciprocal axes of the conventional cell.", "The remaining notes are on the crystal's structure and ground state.", "The gap in r²SCAN is typically 20 to 30% too narrow, by our tests."], "caution": "Some of these results are doubtful; see the notes after them.", "values": {"conductivity_W_per_m_K": null}, "structure": {"cell": {"a": 7.421, "c": 16.106}, "sites": [["K", "18e", 0.4305, 0, 0.25], ["C", "6a", 0, 0, 0.25], ["O", "18e", 0.8254, 0, 0.25], ["F", "6b", 0, 0, 0]], "relaxed_in": "r²SCAN", "starting_structure": "a measured one from the Crystallography Open Database"}, "ground_state": {"method": "r²SCAN", "program": "dft", "energy_above_hull_meV_per_atom": 3, "magnetic_order": "none"}, "notes_on_the_results": {"notes": ["The conductivity isn't settled, since the calculation gives its phonons a mean width of 45.6% of their frequencies, counting none as over 100%, which is too wide for the method, whose limit is 8%. That width may be the method's error, since the crystal has stiff bonds, with phonons up to 1455 cm⁻¹, and where such bonds swing, as in a molecular ion, this method can overstate four-phonon scattering. Without four-phonon scattering, whose calculated rates are unsure once they are so high, the mean width would be 7.7%. The fitted force constants give no imaginary phonon.", "The solution itself came to 0.68 W/(m K), as a mean over directions. That and the figures below may be far off, and count as no values. In our tests, crystals that were too anharmonic mostly came out at 0.4 to 0.9 times their measured conductivities, but CuI at 4 times. The force constants were fitted to the forces in 84 randomly displaced supercells, with Born charges found by perturbation theory with r²SCAN.", "By direction, the solution came to 0.85 W/(m K) in the plane of a and b, and 0.35 along c.", "The heat capacity is 2.32 MJ/(m³ K). In displacements as large as classical thermal motion's, the cubic forces are 23% of the harmonic ones. The strongest bonds set that figure, which says little of a loosely held atom. Over all the modes, most of which carry little heat, the phonons' widths are on average 45.6% of their frequencies, and would be 7.7% without four-phonon scattering. Four-phonon collisions make 53% of the scattering of those that carry the heat.", "Half of the heat is carried by phonons below 48 cm⁻¹, and nine tenths below 240, in a spectrum that reaches 1455 and whose widest gap runs from 304 to 680. Half is carried by free paths of over 0.83 nm, in modes that hold 0.97% of the heat capacity. Half is carried by phonons that are faster than 2.1 km/s, and half by those that live longer than 0.42 ps. These medians follow whichever modes still carry the heat, so more scattering can raise them. Those figures are of the mean over directions. In the worst one, half of the heat is carried by modes that hold 0.95% of the heat capacity, and the carriers' velocities have a median component that way of 1.4 km/s, and their lifetimes a median of 0.27 ps. In the best, those are 0.54%, 1.5 km/s and 0.48 ps.", "By frequency, in steps of 50 cm⁻¹ from zero, the shares of the heat are 51, 16, 7, 7, 11 and 7%, with 1% above 300. By branch, counted from the lowest at each wavevector, the first 6 carry 11, 28, 20, 2, 1 and 2%, and the other 42 together 36%.", "These are the 8 modes with the largest shares of the heat on this mesh of 441 wavevectors, each with its number of equivalent wavevectors, its frequency, speed and lifetime, and their joint share: branch 3 at q = (1/7, 0, 0), ×6, 35 cm⁻¹, 4.5 km/s, 1.2 ps, 7.6%; branch 2 at q = (1/7, 0, 0), ×6, 20 cm⁻¹, 2.7 km/s, 2.3 ps, 5.2%; branch 2 at q = (0, 1/7, 1/3), ×6, 27 cm⁻¹, 2.6 km/s, 2.4 ps, 4.3%; branch 3 at q = (0, 1/7, 1/3), ×6, 44 cm⁻¹, 4.0 km/s, 0.72 ps, 3.0%; branch 3 at q = (0, 0, 1/3), ×2, 29 cm⁻¹, 4.2 km/s, 1.5 ps, 2.8%; branch 2 at q = (1/7, 1/7, 1/3), ×12, 37 cm⁻¹, 2.4 km/s, 1.1 ps, 2.8%; branch 2 at q = (1/7, 0, 1/3), ×6, 24 cm⁻¹, 2.3 km/s, 1.8 ps, 2.5%; branch 3 at q = (1/7, 0, 1/3), ×6, 46 cm⁻¹, 4.3 km/s, 0.49 ps, 2.3%. The modes nearest Γ also stand for the longer waves that the mesh misses, so their shares, and those of the lowest frequencies, depend on the mesh. The four-phonon rates are sampled at random, so the lifetime and share of a mode that is scattered mostly that way can be far off.", "It would be 57% higher without four-phonon scattering, the same with one isotope of each element, and the same by relaxation times. Tunnelling between modes gives 81% of it, or 0.55 W/(m K), which is left out of the shares of the heat above. Our own correction for the longest sound waves, which phono3py's mesh samples poorly, gives 3% of the conductivity. In grains of 100 nm, whose walls scatter every phonon, it is 0.68 W/(m K), or 100% as much. That includes 0.55 W/(m K) of tunnelling, which was calculated again with the walls' scattering added to the modes' widths. Of the heat in those grains, tunnelling aside, half is carried below 50 cm⁻¹ and nine tenths below 241, and the lowest three branches carry 58%. With tunnelling, the conductivity within such a grain is 0.85 W/(m K) along a, 0.85 along b and 0.35 along c. Tunnelling isn't calculated again for the mean values without four-phonon scattering and with one isotope of each element, but is held at 0.55 W/(m K).", "By the fitted force constants, the lowest optical mode at Γ is 75 cm⁻¹, with 92% of its kinetic energy on K; and the lowest mode of the waves that double the cell, at q = (1/2, 0, 1/2), is 49 cm⁻¹, with 58% of its kinetic energy on K and 33% on O. A mode can be low because its atoms are heavy, so these shares needn't show which atom is held most loosely.", "At 600 K its phonons are strongly damped. Heat then also shifts their frequencies, which is left out, and can change the value by a third or more. The widths and the four-phonon share may be too high, and the conductivity too low, since the crystal has stiff bonds, with phonons up to 1455 cm⁻¹, and where such bonds swing, as in a molecular ion, this method can overstate four-phonon scattering.", "A separate calculation of its harmonic spectrum, by frozen waves, found no imaginary mode at its own wavevectors."]}, "run_times": {"this_property": ["Drawing of randomly displaced supercells: 1 s on 4 vCPUs (AMD EPYC).", "r²SCAN single point, 72 runs: from 5 s (64 atoms, 4 k-points) to 15 s (64 atoms, 2×2×2 k-mesh) on 16 vCPUs (AMD EPYC), summing to 12 min.", "r²SCAN single point, 16 runs: from 9 s (64 atoms, 2 k-points) to 23 s (80 atoms, 2 k-points) on 4 vCPUs (AMD EPYC), summing to 3.7 min.", "r²SCAN DFPT permittivity and Born charges with their ground state (16 atoms, 50 k-points, further k-points of its own for the field's response): 10 s on 16 vCPUs (AMD EPYC).", "phono3py and FourPhonon, phonon Boltzmann transport with three-phonon scattering and randomly sampled four-phonon processes, after a fit of force constants to given forces (16 atoms, 441 three-phonon q-points): 5.0 min on 16 vCPUs (AMD EPYC).", "Together these used 4.7 vCPU-hours."]}}